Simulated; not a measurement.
{"formula": "TiTa2Nb6", "space_group": "C2/m", "property": "optical response and colour of a metal", "method": {"name": "r²SCAN", "program": "dft", "known_error": "In our tests on 21 metals, its reflectance near 633 nm missed the measured one by 4 percentage points in the median, but by 19 to 28 in copper, TiN and AuAl₂, and in an earlier test by 38 in VN."}, "notes": ["The spectrum is that of independent particles, without local fields or spin–orbit coupling. The free electrons' damping isn't calculated, but taken as 0.1 eV. The transitions between bands are smeared by 0.1 eV, and their lifetimes, which would smooth peaks and dips, are left out.", "A reflectance is a flat surface's at normal incidence, and the colour is that of its mirror reflection in daylight. They and ε are means over polarisations. The film is free-standing and has that mean ε, and the sunlight is AM1.5G. The sphere is far smaller than the wavelength, and a value for a range is a mean over photon energy.", "The lowest plasmon is taken as the first energy at which ε₁ rises through zero with an ε₂ under 2, or under 5 if that zero is sharp. The strongest peak of energy loss can lie far higher. Over 8 eV ε₁ often grazes zero, so the plasmon can be many eV wide, and another zero could have counted. Its energy hasn't been tested against measurement."], "structure": {"cell": {"a": 13.575, "b": 4.68, "c": 5.458, "beta": 111.57}, "sites": [["Ti", "2a", 0, 0, 0], ["Ta", "4i", 0.1118, 0, 0.5679], ["Nb", "4i", 0.2266, 0, 0.1243], ["Nb", "4i", 0.3373, 0, 0.6723], ["Nb", "4i", 0.4468, 0, 0.2243]], "relaxed_in": "r²SCAN", "starting_structure": "a calculated one from the Alexandria database"}, "values": {"unscreened_plasma_energy_of_free_electrons_eV": 5.58, "least_unscreened_plasma_energy_over_polarisations_eV": 5.29, "polarisation_of_plasmon_and_onset": "none, as they are those of the mean ε", "lowest_plasmon_eV": 10.32, "interband_onset_eV": null, "reflectance_percent": {"450 nm": 53, "550 nm": 49, "633 nm": 55, "650 nm": 58}, "permittivity_at_633_nm": {"ε1": -4.5, "ε2": 14}, "interband_ε2": {"0.5 eV": 145, "0.75 eV": 60, "1 eV": 29, "1.25 eV": 19, "1.5 eV": 16, "2 eV": 14, "3 eV": 18, "5 eV": 20}, "plasmonic_quality_−ε1/ε2_at_633_nm": 0.32, "colour_CIELAB": {"L*": 76, "a*": 4, "b*": -2, "C*": 4}, "sunlight_absorbed_by_an_opaque_piece_percent": 31, "daylight_through_a_10_nm_film_percent": 28, "width_of_hyperbolic_range_eV": 0.0, "absorption_of_a_small_sphere_in_water_um2_per_um3": {"400 to 700 nm": 15, "700 to 1350 nm": 3.7}, "mean_interband_ε2_from_800_to_2500_nm": 43}, "ground_state": {"method": "r²SCAN", "program": "dft", "energy_above_hull_meV_per_atom": 14, "magnetic_order": "none"}, "notes_on_the_results": {"notes": ["The free electrons' plasma energy is 5.58 eV (5.8 perpendicular to the ab plane, 5.6 along b and 5.3 along a). The mean ε₁ first rises through zero at 2.20 eV, but with an ε₂ of 15 that is too damped to count as a plasmon. The lowest zero that is sharp, or has little loss, is the plasmon at 10.32 eV.", "Up to 8 eV, the mean ε₂ of the transitions between bands has local peaks of 19 at 2.7 eV and 22 at 4.8 eV. It is already over 1 at 0.3 eV, the lowest energy that is looked at, so no onset is given. A clear window, in which it stays under 1 just above the plasmon, is looked for only where the plasmon lies under 5 eV.", "At 633 nm, depending on the polarisation, the reflectance runs from 54 to 56%, a contrast of 2 points.", "The absorption of a small sphere of it in water has no strong, clear peak between 0.5 and 5 eV. The sphere's plasmon needs ε₁ near −3.5 and a small ε₂.", "From 2.68 eV to 2.88 eV, ε₁ is negative for one polarisation and positive for another, and that is the widest of several such stretches. But to count as hyperbolic it has to be larger in size than ε₂ in both, and no such range is 0.05 eV wide. Within that stretch it comes nearest at 2.76 eV, where ε is −1.0 + 19i along c and 1.0 + 20i perpendicular to the bc plane."]}, "run_times": {"this_property": ["r²SCAN single point with independent-particle optics (9 atoms, 384 k-points, 154 bands, k·p interpolation between the k-points): 3.0 min on 4 vCPUs (AMD EPYC)."]}}